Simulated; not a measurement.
{"series": "Core levels of the products of the adsorption of the halogens on bare TiN(100)", "what_changes": "the halogen", "about": "These values are gathered from the members' own records, and the series may have further members that aren't given here. A pair of members is compared in the methods that have both. The methods disagree on it if two put it in opposite orders, each by more than any stated margin, and it's otherwise too close to tell if one is within that margin. Signs are counted likewise. A percentage is null where the mean size is within the margin. Agreement between methods doesn't show that they're right.", "quantities": [{"quantity": "shift of the named atom's line from the free molecule's, in eV", "methods_and_checks": ["Plane-wave PAW DFT in VASP 6.6.1, as the difference of total energies with and without a core hole, corrected on a surface for the hole's periodic images. Each functional takes the same structure, which r²SCAN+rVV10 in our DFT code relaxed, mostly from a learned potential's proposal. Each element's binding energies are tied to one measured line, so the functionals' agreement on their size shows little, and it's their changes between members that test them. The runs have a frozen core, and on our test molecules r²SCAN's 2p shifts of Al, Si, P and S were on average 6 to 7% larger than all-electron PySCF's, by up to 0.6 eV, and some metals' were off by as large a share or more. A small shift whose initial- and final-state parts nearly cancel can be off by a larger one. A member with unlike atoms of an element gives the sort that its note names. Unless the quantity names an element, that atom can be of another element from one member to the next, as the one that binds comes first. Outside metals each face has its own zero, its vacuum level, so a change of binding energy between faces includes that of their potentials, and spectra wouldn't show it as it stands. Members can differ in their site and coverage, and their own records have the known errors."], "members": [{"member": "F2", "note": "1s of F, bonded to Ti of the surface; counted from free F2's F bonded to F; its sort is unchecked against measurements", "r²SCAN": -10.15, "RPBE": -10.23, "PBEsol": -10.1}, {"member": "Cl2", "note": "2p3/2 of Cl, bonded to Ti of the surface; counted from free Cl2's Cl bonded to Cl; its sort is unchecked against measurements", "r²SCAN": -7.21, "RPBE": -7.22, "PBEsol": -7.05}, {"member": "Br2", "note": "3d5/2 of Br, bonded to Ti of the surface; counted from free Br2's Br bonded to Br; its sort is unchecked against measurements", "r²SCAN": -6.4, "RPBE": -6.36, "PBEsol": -6.23}], "agreement": {"margin": 0.1, "all methods": {"on_each_member's_sign": {"agree": 3, "disagree": 0}, "on_each_pair's_order": {"agree": 3, "disagree": 0}}, "RPBE against r²SCAN": {"on_each_member's_sign": {"agree": 3, "disagree": 0}, "on_each_pair's_order": {"agree": 3, "disagree": 0}, "mean_difference": -0.0167, "mean_absolute_difference_as_percent_of_the_mean_size": 0.5, "mean_absolute_difference_in_changes_between_members_as_percent_of_their_mean_size": 3.2}, "PBEsol against r²SCAN": {"on_each_member's_sign": {"agree": 3, "disagree": 0}, "on_each_pair's_order": {"agree": 3, "disagree": 0}, "mean_difference": 0.127, "mean_absolute_difference_as_percent_of_the_mean_size": 1.6, "mean_absolute_difference_in_changes_between_members_as_percent_of_their_mean_size": 3.2}}}, {"quantity": "shift from the substrate's own line, of a surface atom that the species has changed, in eV", "methods_and_checks": ["Plane-wave PAW DFT in VASP 6.6.1, as the difference of total energies with and without a core hole, corrected on a surface for the hole's periodic images. Each functional takes the same structure, which r²SCAN+rVV10 in our DFT code relaxed, mostly from a learned potential's proposal. Each element's binding energies are tied to one measured line, so the functionals' agreement on their size shows little, and it's their changes between members that test them. The runs have a frozen core, and on our test molecules r²SCAN's 2p shifts of Al, Si, P and S were on average 6 to 7% larger than all-electron PySCF's, by up to 0.6 eV, and some metals' were off by as large a share or more. A small shift whose initial- and final-state parts nearly cancel can be off by a larger one. A member with unlike atoms of an element gives the sort that its note names. Unless the quantity names an element, that atom can be of another element from one member to the next, as the one that binds comes first. Outside metals each face has its own zero, its vacuum level, so a change of binding energy between faces includes that of their potentials, and spectra wouldn't show it as it stands. Members can differ in their site and coverage, and their own records have the known errors."], "members": [{"member": "F2", "note": "2p3/2 of surface Ti bonded to 5 N, and to F of the species; its sort is unchecked against measurements", "r²SCAN": 0.9, "RPBE": 0.8, "PBEsol": 0.78}, {"member": "Cl2", "note": "2p3/2 of surface Ti bonded to 5 N, and to Cl of the species; its sort is unchecked against measurements", "r²SCAN": 0.62, "RPBE": 0.52, "PBEsol": 0.51}, {"member": "Br2", "note": "2p3/2 of surface Ti bonded to 5 N, and to Br of the species; its sort is unchecked against measurements", "r²SCAN": 0.49, "RPBE": 0.4, "PBEsol": 0.4}], "agreement": {"margin": 0.1, "all methods": {"on_each_member's_sign": {"agree": 3, "disagree": 0}, "on_each_pair's_order": {"agree": 3, "disagree": 0}}, "RPBE against r²SCAN": {"on_each_member's_sign": {"agree": 3, "disagree": 0}, "on_each_pair's_order": {"agree": 3, "disagree": 0}, "mean_difference": -0.0967, "mean_absolute_difference_as_percent_of_the_mean_size": 14.4, "mean_absolute_difference_in_changes_between_members_as_percent_of_their_mean_size": 2.4}, "PBEsol against r²SCAN": {"on_each_member's_sign": {"agree": 3, "disagree": 0}, "on_each_pair's_order": {"agree": 3, "disagree": 0}, "mean_difference": -0.107, "mean_absolute_difference_as_percent_of_the_mean_size": 15.9, "mean_absolute_difference_in_changes_between_members_as_percent_of_their_mean_size": 7.3}}}]}